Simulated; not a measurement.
{"formula": "CsVP2O7", "space_group": "P2_1/c", "property": "effective masses", "method": {"name": "r²SCAN+U without spin–orbit coupling or phonons, as the bare bands' conductivity masses, averaged over each edge's carriers at 300 K", "program": "The DFT code and BoltzTraP2 26.3.1"}, "notes": ["A carrier's mass is the harmonic mean over directions.", "The distance to the next band is the least at one k-point, among the states within 0.1 eV of the edge.", "A density-of-states mass is that of one band with both spins which would hold as many carriers.", "The moments are held in their order, which a real crystal may have lost at 300 K. Another order, even of nearly the same energy, can halve or double a heavy mass.", "Values are capped at 50 mₑ. A heavier mass is only rough, and the interpolation's noise can make it far too light.", "These masses can depend strongly on the U, and with the same U two codes differed by a quarter in one of our tests. Real carriers in such a crystal may hop as small polarons, which are left out.", "Coordinates of k are in the reciprocal axes of the conventional cell.", "The remaining notes are on the crystal's structure and ground state.", "In our tests on oxides, the gap in r²SCAN with a U missed measured ones by 0.5 eV on average, and was about as often too wide as too narrow.", "r²SCAN+U can choose the wrong magnetic order, or give one to a crystal that really has none."], "caution": "Some of these results are doubtful; see the notes after them.", "values": {"electron_mass_mₑ": 9.1, "electron_masses_by_direction_mₑ": {"along c": 4.9, "along b": 8.2, "normal to the bc plane": "over 50"}, "electron_density_of_states_mass_mₑ": 5.7, "effective_density_of_conduction_states_at_300_K_per_cm3": 3.4e+20, "conduction_bottom_at": "Γ", "distance_to_the_next_conduction_band_of_its_spin_eV": 0.0, "distance_to_the_conduction_bottom_of_the_other_spin_eV": 1.28, "hole_mass_mₑ": 24, "hole_masses_by_direction_mₑ": {"along b": 15, "at 6° from c": 21, "at 6° from the normal to the bc plane": "over 50"}, "hole_density_of_states_mass_mₑ": 12, "effective_density_of_valence_states_at_300_K_per_cm3": 1.1e+21, "valence_top_at": "near k = (0.08, 0, −0.29)", "distance_to_the_next_valence_band_of_its_spin_eV": 0.0, "distance_to_the_valence_top_of_the_other_spin_eV": 1.66}, "structure": {"cell": {"a": 7.734, "b": 10.044, "c": 8.362, "beta": 104.84}, "sites": [["Cs", "4e", 0.1944, 0.202, 0.0403], ["V", "4e", 0.2409, 0.6012, 0.2589], ["P", "4e", 0.1345, 0.5949, 0.8337], ["P", "4e", 0.428, 0.6273, 0.6832], ["O", "4e", 0.0078, 0.004, 0.7672], ["O", "4e", 0.0986, 0.7384, 0.7716], ["O", "4e", 0.1575, 0.5847, 0.0177], ["O", "4e", 0.3218, 0.5497, 0.7998], ["O", "4e", 0.3219, 0.6005, 0.5074], ["O", "4e", 0.3861, 0.0661, 0.7726], ["O", "4e", 0.4402, 0.7272, 0.233]], "relaxed_in": "r²SCAN+U (U = 1 eV on V)", "starting_structure": "a measured one from the Crystallography Open Database"}, "ground_state": {"method": "r²SCAN+U", "program": "dft", "energy_above_hull_meV_per_atom": 0, "magnetic_order": "ferromagnetic", "kind_of_order_is_decided_in_this_method": false}, "notes_on_the_results": {"notes": ["Electrons, whose edge lies at Γ: 4.89 mₑ along c, 8.22 along b and 340 normal to the bc plane, with a harmonic mean of 9.11. Their density-of-states mass, that of one band with both spins which would hold as many carriers as all their valleys do, is 5.70 mₑ. At the edge's own wavevector, the next band of its spin lies 0.16 eV higher. Among the states within 0.1 eV of the edge, that vertical distance falls to zero. The other spin's edge lies about 1.28 eV higher.", "The valence band comes within 0.02 eV of its top at Γ too.", "Holes, whose edge lies at a point near k = (0.08, 0, −0.29): 14.8 mₑ along b, 21.1 at 6° from c and 88 at 6° from the normal to the bc plane, with a harmonic mean of 23.8. Their band comes within 0.02 eV of that edge at Γ, where the gap counts as direct. Their density-of-states mass, that of one band with both spins which would hold as many carriers as all their valleys do, is 12.1 mₑ. At the edge's own wavevector, the next band of its spin lies 0.11 eV lower. Among the states within 0.1 eV of the edge, that vertical distance falls to zero. The other spin's edge lies about 1.66 eV lower.", "The gap of these bands, 1.48 eV, is well under HSE06's, 3.03, but HSE06 can overstate the gaps of such compounds, so either may be the nearer.", "The remaining notes are on the crystal's structure and ground state.", "The magnetic order is undecided, since the lowest states are too close to rank with confidence.", "The gap depends on the order: in r²SCAN+U and on the same k-points, another state, with opposed spins and no net moment, has a gap that is 0.07 eV wider."], "on_the_method": {"known_error": "We have no test on magnets or on bands as narrow as its electrons' and holes', whose masses depend strongly on the functional and the U, and whose real carriers often hop as small polarons."}}, "run_times": {"this_property": ["r²SCAN+U single point with band energies, 6 runs (44 atoms, 64 k-points, spin-polarised): from 44 s (bands at 2 k-points) to 3.4 min (bands at 320 k-points) on 16 vCPUs (AMD EPYC), summing to 13 min.", "BoltzTraP2, band interpolation and Boltzmann transport (44 atoms, 12 bands, 337 irreducible k-points): 4 s on 4 vCPUs (Intel Xeon).", "Together these used 3.4 vCPU-hours."]}}